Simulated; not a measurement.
{"formula": "SrAu2GeSe4", "space_group": "I222", "property": "infrared spectrum", "method": {"name": "r²SCAN+rVV10, from the harmonic vibrations at Γ and the Born charges, with the response to a field in r²SCAN", "program": "dft", "known_error": "In our tests of r²SCAN on 200 measured infrared and Raman lines of 41 crystals, half of the frequencies were within 1.6% and nine in ten within 7%, soft ones worst, but no intensity was compared with a measurement."}, "notes": ["By symmetry, the optical modes are 4A, seen in Raman spectra alone; and 6B1 + 5B2 + 6B3, seen in both Raman and infrared spectra.", "Only a few kinds of bond are examined in naming a mode's motion, so it may also stretch others.", "The lines are at their harmonic, transverse frequencies. Stability away from Γ wasn't calculated. Intensities are areas, averaged over directions and for a mole of the formula as it's written. A relative one has the largest as 100, and is null where symmetry forbids the line. Brackets give the direction of the field that is absorbed. Only the main shares of the kinetic energy are given.", "The values leave out spin–orbit coupling."], "caution": "Some of these results are doubtful; see the notes after them.", "structure": {"cell": {"a": 6.666, "b": 7.751, "c": 8.175}, "sites": [["Sr", "2a", 0, 0, 0], ["Au", "4h", 0.5, 0.3103, 0], ["Ge", "2d", 0, 0.5, 0], ["Se", "8k", 0.2009, 0.3219, 0.1726]], "relaxed_in": "r²SCAN+rVV10", "starting_structure": "a calculated one, made by putting other elements into a structure from the Materials Project or the Crystallography Open Database and relaxing it with the learned potential PET-OMat"}, "values": {"infrared_active_lines": 17, "strongest_line_cm-1": 258, "its_intensity_km_per_mol": 223, "total_intensity_km_per_mol": 922, "highest_polar_longitudinal_frequency_cm-1": 279, "lines": [{"frequency_cm-1": 23, "symmetry": "B1 (∥ c)", "relative_intensity": 14, "raman_active": true, "kinetic_energy": "Sr 57%, Se 25%, Au 18%"}, {"frequency_cm-1": 29, "symmetry": "B3 (∥ a)", "relative_intensity": 9, "raman_active": true, "kinetic_energy": "Sr 59%, Se 29%"}, {"frequency_cm-1": 50, "symmetry": "B3 (∥ a)", "relative_intensity": 0, "raman_active": true, "kinetic_energy": "Au 89%"}, {"frequency_cm-1": 60, "symmetry": "B2 (∥ b)", "relative_intensity": 2, "raman_active": true, "kinetic_energy": "Au 53%, Se 24%, Sr 17%"}, {"frequency_cm-1": 61, "symmetry": "B1 (∥ c)", "relative_intensity": 11, "raman_active": true, "kinetic_energy": "Se 39%, Ge 26%, Au 26%"}, {"frequency_cm-1": 68, "symmetry": "B1 (∥ c)", "relative_intensity": 0, "raman_active": true, "kinetic_energy": "Au 74%, Se 22%"}, {"frequency_cm-1": 76, "symmetry": "A", "relative_intensity": null, "raman_active": true, "kinetic_energy": "Au 99%"}, {"frequency_cm-1": 106, "symmetry": "B3 (∥ a)", "relative_intensity": 18, "raman_active": true, "kinetic_energy": "Se 67%, Sr 23%"}, {"frequency_cm-1": 109, "symmetry": "B2 (∥ b)", "relative_intensity": 6, "raman_active": true, "kinetic_energy": "Se 44%, Sr 33%, Ge 22%"}, {"frequency_cm-1": 115, "symmetry": "B1 (∥ c)", "relative_intensity": 23, "raman_active": true, "kinetic_energy": "Se 76%, Sr 23%"}, {"frequency_cm-1": 120, "symmetry": "B3 (∥ a)", "relative_intensity": 5, "raman_active": true, "kinetic_energy": "Se 57%, Ge 27%"}, {"frequency_cm-1": 121, "symmetry": "A", "relative_intensity": null, "raman_active": true, "kinetic_energy": "Se 99%"}, {"frequency_cm-1": 150, "symmetry": "B2 (∥ b)", "relative_intensity": 83, "raman_active": true, "kinetic_energy": "Se 57%, Sr 40%"}, {"frequency_cm-1": 188, "symmetry": "A", "relative_intensity": null, "raman_active": true, "kinetic_energy": "Se 100%"}, {"frequency_cm-1": 191, "symmetry": "B2 (∥ b)", "relative_intensity": 2, "raman_active": true, "kinetic_energy": "Se 99%", "motion": "stretches Au–Se"}, {"frequency_cm-1": 194, "symmetry": "A", "relative_intensity": null, "raman_active": true, "kinetic_energy": "Se 100%"}, {"frequency_cm-1": 221, "symmetry": "B3 (∥ a)", "relative_intensity": 35, "raman_active": true, "kinetic_energy": "Se 62%, Au 37%", "motion": "stretches Au–Se"}, {"frequency_cm-1": 228, "symmetry": "B1 (∥ c)", "relative_intensity": 15, "raman_active": true, "kinetic_energy": "Se 63%, Au 36%", "motion": "stretches Au–Se"}, {"frequency_cm-1": 258, "symmetry": "B3 (∥ a)", "relative_intensity": 100, "raman_active": true, "kinetic_energy": "Ge 55%, Se 44%", "motion": "stretches Ge–Se"}, {"frequency_cm-1": 271, "symmetry": "B2 (∥ b)", "relative_intensity": 48, "raman_active": true, "kinetic_energy": "Ge 61%, Se 39%", "motion": "stretches Ge–Se"}, {"frequency_cm-1": 271, "symmetry": "B1 (∥ c)", "relative_intensity": 41, "raman_active": true, "kinetic_energy": "Ge 61%, Se 39%", "motion": "stretches Ge–Se"}]}, "ground_state": {"method": "r²SCAN+rVV10", "program": "dft", "energy_above_hull_meV_per_atom": 33, "magnetic_order": "none"}, "notes_on_the_results": {"notes": ["The second strongest line, at 150 cm⁻¹, is 83% as strong as the strongest, so a small error could make them change places.", "The Born charges, as means over directions and each element's atoms, are 2.75 for Sr, 0.46 for Au, 2.52 for Ge and −1.55 for Se. A line's dipole needn't follow from the mean Born charges, since their principal values run from 2.20 to 3.28 for Sr, from −0.04 to 1.03 for Au, from 1.71 to 3.27 for Ge and from −1.99 to −1.22 for Se.", "The remaining notes are on the crystal's structure and ground state.", "At its size, the gap in r²SCAN+rVV10 is typically 20 to 40% too narrow, by our tests, and can be under half the real one."]}, "run_times": {"this_property": ["r²SCAN+rVV10 finite-difference Γ-point phonons with their ground state, 2 runs (8 atoms): 1.7 min (192 k-points) and 5.5 min (9×9×9 k-mesh) on 16 vCPUs (AMD EPYC).", "r²SCAN DFPT permittivity and Born charges with their ground state (8 atoms, 192 k-points, further k-points of its own for the field's response): 1.8 min on 4 vCPUs (Intel Xeon 6975P-C).", "Together these used 2.0 vCPU-hours."]}}